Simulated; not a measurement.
{"formula": "BaSn2VF8", "space_group": "P-1", "property": "orbital make-up of the electronic states", "method": {"name": "r²SCAN+U (U = 1 eV on V), with Löwdin's projections of the states", "program": "our DFT code", "known_error": "In our tests on eleven compounds of Cr to Ni, VASP's U, which acts on other orbitals than our DFT code's, gave the d states 1 to 9 points more of the valence edge, in one made the lowest empty state another band's, and moved the d states' centre up by up to 0.4 eV and the anion's p down by up to 0.6 in the five where those were compared, while another choice of orbitals often changes a share by 10 to 60% of itself."}, "notes": ["Our DFT code projects the states on free atoms' orbitals, made orthogonal by Löwdin's method, and our own script averages over energy, so counts and shares are approximate.", "A shell's centre is the mean energy of the middle 80% of its filled states, over all its element's atoms, and its marks are the means around their 10% and 90% points. Its count includes its share of the bonds, so a formally empty shell has one too.", "What a shell has below the lowest energy that is counted, as in the 2s bands of N, O and F, is left out, so its count can be short.", "Energies are from the valence-band top, and states are counted down to −12 eV, or −17 for Ba 5p and Sn 5s. A shell may have gaps between its marks, so its centre is a mean and needn't be a level. Weight in a distant band can pull a mark far out, and the centre too.", "The U lowers the filled states of the shell that it acts on and raises the empty ones, so these figures depend on its size.", "The shares of the highest filled and the lowest empty state are means over any states that are degenerate with them. Those within 0.3 eV can differ, since a flatter band nearby can outweigh that state.", "The rest of the states lies in shells that aren't named, such as most elements' outer s, or in no orbital, as between the atoms. Most metals' empty p shells aren't projected on, so their neighbours' counts and shares take in part of that weight.", "The empty d shell of Ba is projected on for the shares, and not for the counts.", "The d shell of Ba is wide enough to take in part of the neighbours' states, so its weight in the filled states can be too high.", "These states are calculated without spin–orbit coupling, which would split Ba 5p and Sn 5p.", "The remaining notes are on the crystal's structure and ground state.", "In our tests on five chlorides and bromides, the gap in r²SCAN with a U was up to 1.5 eV too narrow. We have tested no fluoride, whose gap may be several eV too narrow.", "r²SCAN+U can choose the wrong magnetic order, or give one to a crystal that really has none."], "caution": "The crystal's structure or ground state is in some doubt; see the notes after the results.", "values": {"filled_shells": {"Ba 5p": {"electrons_per_atom": 5.9, "centre_eV": -13.25, "lower_mark_eV": -13.4, "upper_mark_eV": -12.3}, "Sn 5s": {"electrons_per_atom": 1.6, "centre_eV": -5.56, "lower_mark_eV": -9.4, "upper_mark_eV": -1.9}, "Sn 5p": {"electrons_per_atom": 1.0, "centre_eV": -5.64, "lower_mark_eV": -7.5, "upper_mark_eV": -2.1}, "V 3d": {"electrons_per_atom": 3.4, "centre_eV": -0.65, "lower_mark_eV": -6.1, "upper_mark_eV": 0.0}, "F 2p": {"electrons_per_atom": 5.6, "centre_eV": -5.99, "lower_mark_eV": -7.5, "upper_mark_eV": -4.9}}, "shares_within_0.3_eV_of_the_valence_band_top_percent": {"V 3d": 91, "F 2p": 7, "Sn 5p": 1, "the rest": 1}, "shares_within_0.3_eV_of_the_conduction_band_bottom_percent": {"Sn 5p": 60, "Ba 5d": 11, "F 2p": 11, "Sn 5s": 3, "V 3d": 1, "the rest": 14}, "shares_of_the_highest_filled_state_percent": {"V 3d": 91, "F 2p": 8, "the rest": 1}, "shares_of_the_lowest_empty_state_percent": {"Sn 5p": 55, "Ba 5d": 13, "F 2p": 10, "Sn 5s": 1, "V 3d": 1, "the rest": 20}, "other_spins_edge_below_the_valence_band_top_eV": 1.6, "other_spins_edge_above_the_conduction_band_bottom_eV": 0.03, "top_and_bottom_have_opposite_spins": true}, "structure": {"cell": {"a": 4.917, "b": 5.53, "c": 7.271, "alpha": 85.18, "beta": 91.17, "gamma": 84.99}, "sites": [["Ba", "1a", 0, 0, 0], ["Sn", "2i", 0.4878, 0.454, 0.7175], ["V", "1b", 0, 0, 0.5], ["F", "2i", 0.1307, 0.7343, 0.7212], ["F", "2i", 0.1537, 0.2547, 0.6653], ["F", "2i", 0.3159, 0.9301, 0.3205], ["F", "2i", 0.4365, 0.2759, 0.9789]], "relaxed_in": "r²SCAN+U (U = 1 eV on V)", "starting_structure": "a calculated one from the Alexandria database"}, "ground_state": {"method": "r²SCAN+U", "program": "our DFT code", "energy_above_hull_meV_per_atom": 88, "magnetic_order": "ferromagnetic", "kind_of_order_is_decided_in_this_method": false}, "notes_on_the_results": {"notes": ["The highest energy at which Ba 5p holds most of the states is −13.13 eV, and the next band begins 3.50 eV above that.", "The remaining notes are on the crystal's structure and ground state.", "The magnetic order is undecided, since the lowest states are too close to rank with confidence."]}, "run_times": {"this_property": ["Our DFT code, r²SCAN+U single point with density of states, 2 runs (12 atoms, 100 k-points, 960-point k-mesh for the density of states, spin-polarised): 80 to 97 s each on 16 vCPUs (AMD EPYC).", "Of these, the runs added for the analysis of the shells (methods run: r²SCAN+U) used 26 vCPU-minutes.", "Of these, the runs added for the analysis of the band edges (methods run: r²SCAN+U) used 21 vCPU-minutes.", "A calculation may also rest on runs that weren't added for it."]}}